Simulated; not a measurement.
{"formula": "Cs2K2RuO4", "space_group": "C2/m", "property": "lattice thermal conductivity", "of": {"temperature_K": 600}, "method": {"name": "the phonons' Boltzmann equation with three-phonon, four-phonon and isotope scattering but none by spins, and wave-like tunnelling between branches, on forces from r²SCAN", "program": "The DFT code, phono3py 4.13 and FourPhonon 1.3, with our own scripts for the force constants", "known_error": "In our tests near 300 K, some in PBEsol, crystals that were too anharmonic for this method or had imaginary modes came out at 0.3 to 4 times the measured value."}, "notes": ["Cs and K are ordered here on sites with like surroundings, over which a real sample may mix them at random. The conductivity is the ordered model's. Scattering by disorder is left out, so the disordered alloy's may be several times lower, above all where it mixes unlike masses.", "Wavevectors q are in the reciprocal axes of the conventional cell.", "The remaining notes are on the crystal's structure and ground state.", "r²SCAN can choose the wrong magnetic order, or give one to a crystal that really has none."], "caution": "Some of these results are doubtful; see the notes after them.", "values": {"conductivity_W_per_m_K": null}, "structure": {"cell": {"a": 10.307, "b": 6.506, "c": 6.175, "beta": 110.62}, "sites": [["Cs", "4i", 0.3856, 0, 0.1748], ["K", "4i", 0.1993, 0, 0.583], ["Ru", "2a", 0, 0, 0], ["O", "8j", 0.1115, 0.2053, 0.196]], "relaxed_in": "r²SCAN", "starting_structure": "a calculated one, made by putting other elements into a structure from the Materials Project or the Crystallography Open Database and relaxing it with the learned potential PET-OMat"}, "ground_state": {"method": "r²SCAN", "program": "dft", "energy_above_hull_meV_per_atom": 7, "magnetic_order": "antiferromagnetic", "kind_of_order_is_decided_in_this_method": false}, "notes_on_the_results": {"notes": ["The conductivity isn't settled, since in displacements as large as thermal motion's at 600 K the cubic forces are 34.1% of the harmonic ones, and we trust force constants of the lattice at rest only up to 30%. The fitted force constants give no imaginary phonon.", "Its phonons' widths are on average 11.6% of their frequencies, where we trust this perturbation theory only up to 8%. The solution itself came to 0.80 W/(m K), as a mean over directions. That and the figures below may be far off, and count as no values. In our tests, crystals that were too anharmonic mostly came out at 0.4 to 0.9 times their measured conductivities, but CuI at 4 times. The force constants were fitted to the forces in 78 randomly displaced supercells, with Born charges found by perturbation theory with PBEsol+U, on the crystal as relaxed in that, with a U of 3.5 eV on Ru.", "By direction, the solution came to 0.63 W/(m K) along a, 0.93 along b and 0.67 along c, and its principal values are 0.48, 0.93 and 1.00. The lowest lies 32° from a.", "The forces are those of the antiferromagnetic state that was calculated, at 0 K. Its spins then have less symmetry than the crystal, so the fit averages the force constants over their domains, and misses the harmonic forces by 1.3%. Heat that the spins carry is left out, and so is their scattering of phonons. That scattering would lower the lattice's part, above all where the spins are disordered. In our test at 300 K, MnF₂, MnO and MnTe, and NiO and Fe₂O₃ with a U, came out at 0.7 to 1.4 times their measured conductivities, but Cr₂O₃ at 3.4 times.", "The heat capacity is 1.85 MJ/(m³ K). In displacements as large as classical thermal motion's, the cubic forces are 34% of the harmonic ones. The strongest bonds set that figure, which says little of a loosely held atom. Over all the modes, most of which carry little heat, the phonons' widths are on average 11.6% of their frequencies. Four-phonon collisions make 17% of the scattering of those that carry the heat.", "Half of the heat is carried by phonons below 36 cm⁻¹, and nine tenths below 167, in a spectrum that reaches 688 and whose widest gap runs from 375 to 440. Half is carried by free paths of over 6.9 nm, in modes that hold 0.88% of the heat capacity. Half is carried by phonons that are faster than 1.9 km/s, and half by those that live longer than 3.1 ps. These medians follow whichever modes still carry the heat, so more scattering can raise them. Those figures are of the mean over directions. In the worst one, half of the heat is carried by modes that hold 0.71% of the heat capacity, and the carriers' velocities have a median component that way of 1.1 km/s, and their lifetimes a median of 3.0 ps. In the best, those are 0.32%, 1.8 km/s and 4.0 ps.", "By frequency, in steps of 50 cm⁻¹ from zero, the shares of the heat are 70, 15, 4, 2, 0, 2, 2, 0, 0 and 0%, with 5% above 500. By branch, counted from the lowest at each wavevector, the first 6 carry 24, 26, 25, 3, 3 and 1%, and the other 21 together 18%.", "These are the 8 modes with the largest shares of the heat on this mesh of 1,386 wavevectors, each with its number of equivalent wavevectors, its frequency, speed and lifetime, and their joint share: branch 3 at q = (1/7, 0, 0), ×2, 19 cm⁻¹, 3.9 km/s, 20 ps, 2.7%; branch 2 at q = (1/7, 1/9, 0), ×4, 18 cm⁻¹, 2.8 km/s, 18 ps, 2.5%; branch 2 at q = (1/7, 0, −1/11), ×2, 10 cm⁻¹, 3.0 km/s, 28 ps, 2.5%; branch 3 at q = (0, 1/9, 0), ×2, 24 cm⁻¹, 4.2 km/s, 11 ps, 2.3%; branch 3 at q = (0, 0, 1/11), ×2, 22 cm⁻¹, 4.3 km/s, 12 ps, 2.0%; branch 3 at q = (1/7, 1/9, −1/11), ×4, 28 cm⁻¹, 3.7 km/s, 6.1 ps, 1.4%; branch 2 at q = (0, 1/9, 1/11), ×4, 21 cm⁻¹, 2.8 km/s, 10 ps, 1.4%; branch 3 at q = (0, 1/9, 1/11), ×4, 28 cm⁻¹, 3.6 km/s, 5.7 ps, 1.3%. The modes nearest Γ also stand for the longer waves that the mesh misses, so their shares, and those of the lowest frequencies, depend on the mesh. The four-phonon rates are sampled at random, so the lifetime and share of a mode that is scattered mostly that way can be far off.", "It would be 16% higher without four-phonon scattering, the same with one isotope of each element, and the same by relaxation times, which treat every collision as resisting the flow. Tunnelling between modes gives 31% of it, or 0.25 W/(m K), which is left out of the shares of the heat above. Our own correction for the longest sound waves, which phono3py's mesh samples poorly, gives 8% of the conductivity. In grains of 100 nm, whose walls scatter every phonon, it is 0.73 W/(m K), or 91% as much. That includes 0.25 W/(m K) of tunnelling, which was calculated again with the walls' scattering added to the modes' widths. Of the heat in those grains, tunnelling aside, half is carried below 39 cm⁻¹ and nine tenths below 279, and the lowest three branches carry 71%. With tunnelling, the conductivity within such a grain is 0.56 W/(m K) along a, 0.86 along b and 0.59 along c. Tunnelling isn't calculated again for the mean values without four-phonon scattering and with one isotope of each element, but is held at 0.25 W/(m K).", "By the fitted force constants, the lowest optical mode at Γ is 62 cm⁻¹, moving the atoms mostly along b, with 88% of its kinetic energy on Cs; and the lowest mode of the waves that double the cell, at q = (0, 0, 1/2), is 31 cm⁻¹, moving the atoms mostly along a, with 66% of its kinetic energy on Cs, 21% on Ru and 13% on O. Under 40 cm⁻¹ the fit can be off by tens of cm⁻¹, and can hide a weak instability. A mode can be low because its atoms are heavy, so these shares needn't show which atom is held most loosely.", "At 600 K its phonons are strongly damped. Heat then also shifts their frequencies, which is left out, and can change the value by a third or more.", "A separate calculation of its harmonic spectrum, by frozen waves, found no imaginary mode at its own wavevectors.", "The remaining notes are on the crystal's structure and ground state.", "The magnetic order is undecided, since the lowest states are too close to rank with confidence.", "The gap depends on the order: in r²SCAN and on the same k-points, another state, with a net moment of 2.0 μB per formula unit, has a gap that is 0.12 eV narrower.", "Without a U, the gap in r²SCAN of a compound with moments on an open d shell can be several times too narrow.", "The ground state leaves out spin–orbit coupling, which is strong on Ru, and can change or remove the moments, and with them the order and any gap."]}, "run_times": {"this_property": ["Drawing of randomly displaced supercells: 2 s on 4 vCPUs (AMD EPYC).", "r²SCAN single point, 82 runs (spin-polarised): from 23 s (54 atoms, 2×2×2 k-mesh) to 3.6 min (90 atoms, 2×2×2 k-mesh) on 16 vCPUs (Intel Xeon), summing to 96 min.", "PBEsol+U single point, 4 runs (18 atoms, spin-polarised): from 17 s (18 k-points, light settings) to 19 s (24 k-points) on 4 vCPUs (Intel Xeon), summing to 73 s.", "PBEsol+U single point, 2 runs (18 atoms, spin-polarised): 22 s (108 k-points) and 57 s (144 k-points) on 16 vCPUs (Intel Xeon).", "PBEsol+U search for the lowest filling of the orbitals, 2 runs (18 atoms, 8 k-points, spin-polarised, light settings): 13 to 29 s each on 4 vCPUs (Intel Xeon).", "PBEsol+U relaxation (18 atoms, 60 k-points, spin-polarised, 7 steps): 28 s on 16 vCPUs (Intel Xeon).", "PBEsol+U single point with band energies, 2 runs (18 atoms, 108 k-points, spin-polarised): 28 s (bands at 51 k-points) and 68 s (bands at 194 k-points) on 16 vCPUs (Intel Xeon).", "PBEsol+U DFPT permittivity and Born charges with their ground state (18 atoms, 60 k-points, further k-points of its own for the field's response, spin-polarised): 77 s on 16 vCPUs (Intel Xeon).", "phono3py and FourPhonon, phonon Boltzmann transport with three-phonon scattering and randomly sampled four-phonon processes, after a fit of force constants to given forces (9 atoms, 1,386 three-phonon q-points): 7.3 min on 16 vCPUs (AMD EPYC).", "Together these used 29 vCPU-hours."]}}